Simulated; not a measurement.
{"step": "BH3* → BH2* + H*", "face": "Mo(321)", "about": "Part of a network of reactions for the thermal atomic layer deposition of Mo on itself. The slab was cut from the crystal at rev-vdW-DF2's lattice (a = 3.149 Å), and is 8.2 Å thick, with its lowest 45% of atoms held. It has narrow (110) terraces, between close-packed steps. In rev-vdW-DF2's tests of this slab with Cl, CO and an adatom, a finer k-mesh than the energies' moved an energy of adsorption by up to 0.02 eV (0.9%), a wider cell (where the site was the same) by 0.010 eV (0.5%), and more held layers by 0.007 eV (0.4%), where the percentages are of those energies' mean size.", "method": "Plane-wave PAW DFT in our DFT code. rev-vdW-DF2 made the structures and vibrations, from starts that learned potentials proposed, and r²SCAN+rVV10, optB88-vdW and RPBE are single points on those structures. optB88-vdW is close kin to rev-vdW-DF2, so their agreement shows little, and RPBE has no dispersion, so it binds large fragments too weakly. A star marks what is adsorbed. Each fragment is alone in its cell on a clean face, where a film that grows is crowded and rough. Energies are electronic, with no zero-point energy unless they say so. The slab is Mo66, with its lowest 30 atoms held, in a cell of 1.11 nm² by 22.5 Å, with a dipole correction. Its k-mesh is 2×2 shifted for structures and 3×3 for energies, which are extrapolated from a Gaussian smearing of 0.2 eV. Each energy had a search for lower electronic states. rev-vdW-DF2's also tested for a magnet, and the other methods have spin only where it found one. Wavenumbers are with the slab held still, so by the reduced mass the stretch of a bond to one of its atoms is too low, by up to about half where that atom is much the lighter. Reactants and products are each at their lowest found, and apart, from runs that aren't among those timed here. Free molecules and solids were relaxed in rev-vdW-DF2 too, in cells and meshes of their own, and each method has one cutoff for them and the slab. Atoms count as bonded within 1.22 times the sum of their covalent radii plus 0.1 Å, and hollows of different stacking aren't told apart.", "search": "The learned potential PET-MAD began 18 scans and 40 guesses with the bonds half made, and refined the lowest, which it also tried at 24 other places. Another learned potential climbed from 32 copies of the lowest tops. DFT tried 3 of the lowest paths, and a lower one may exist. Moves between sites and conformers are taken to be faster than the step. One calculator jumped between all these structures, which is the likely cause of any warning on its trajectory's energy.", "known_errors": ["Against 15 barriers of small molecules on Ru, Rh, Ir and NiAl, derived from measurements (three are those of functionals that match molecular beams, one of them RPBE), the mean absolute error was 0.41 eV (46% of the mean size) in rev-vdW-DF2, 0.50 (55%) in r²SCAN+rVV10, 0.35 (39%) in optB88-vdW and 0.16 (18%) in RPBE. On average rev-vdW-DF2 put the 7 from the gas 0.56 eV (77%) too low, the 5 splittings on the surface 0.29 eV (31%) too low and the 3 recombinations 0.28 eV (22%) too high. In rev-vdW-DF2, 29 differences between them of over 0.2 eV (0.87 on average) were 58% off, and 86% had the right sign. So rev-vdW-DF2 missed our pass mark (0.2 eV and 25%, with differences under 50% off and 85% right in sign). RPBE met it. Trends between faces are barely tested. No measured case had a halogen, a precursor or a large ligand, or was on Mo or a silicide.", "A random 162 steps were searched again on PET-MAD alone, about three times as hard and from another seed. In rev-vdW-DF2 its top was over 0.1 eV lower (about 14% of a typical barrier) in 24, and that much higher in 11. Only 10 of the lower ones were converged saddles that lead to the products, and those were at most 0.5 eV lower.", "As a test of the program alone, VASP made r²SCAN+rVV10 single points on the same structures for 1099 steps of smaller fragments without spin. Its barriers differed from our DFT code's by a mean 0.004 eV (0.6% of their mean size), and by at most 0.03."], "outcome": "The top is a saddle that was converged on DFT's forces, with a negative curvature along its mode. DFT relaxations from its two sides gave the structures before and after it. Those could stop at 0.05 eV/Å, so either may be a shelf and no true minimum.", "top_above_the_reactants_eV": {"rev-vdW-DF2": 0.03, "r²SCAN+rVV10": 0.03, "optB88-vdW": 0.05, "RPBE": 0.04, "range": "0.02 eV, of values near zero (0.02 eV without RPBE)"}, "top_above_the_free_molecule_eV": {"rev-vdW-DF2": -2.85, "r²SCAN+rVV10": -3.09, "optB88-vdW": -2.59, "RPBE": -2.25, "range": "0.84 eV, 31% of their mean size (0.50 eV without RPBE)", "signs": "agree"}, "reaction_energy_eV": {"rev-vdW-DF2": -0.64, "r²SCAN+rVV10": -0.73, "optB88-vdW": -0.65, "RPBE": -0.7, "range": "0.09 eV, 13% of their mean size (0.09 eV without RPBE)", "signs": "agree"}, "rates": {"about": "By transition-state theory, at kT/h over the highest in free energy of the top and the two sides, with no tunnelling, diffusion or count of equivalent paths. Where two fragments meet, a constant is per site, and is to be multiplied by both coverages. The adsorbate's atoms vibrate harmonically on a rigid slab, with imaginary modes and those under 50 cm⁻¹ raised to that, which understates the entropy of what is loosely bound.", "°C": [200, 300, 400], "forward": {"rev-vdW-DF2_zero_point_change_to_the_top_eV": -0.06, "rev-vdW-DF2_prefactor_over_the_top_at_300_°C_per_s": "9.1e+12", "log10_rate_constant_per_s": {"rev-vdW-DF2": [13.0, 13.1, 13.1], "r²SCAN+rVV10": [13.0, 13.1, 13.1], "optB88-vdW": [13.0, 13.0, 13.1], "RPBE": [13.0, 13.1, 13.1], "range": [0.0, 0.1, 0.0], "range_without_RPBE": [0.0, 0.1, 0.0]}}, "backward": {"rev-vdW-DF2_zero_point_change_to_the_top_eV": -0.03, "rev-vdW-DF2_prefactor_over_the_top_at_300_°C_per_s": "7.0e+12", "log10_rate_constant_per_s": {"rev-vdW-DF2": [5.9, 7.2, 8.1], "r²SCAN+rVV10": [4.8, 6.3, 7.4], "optB88-vdW": [5.7, 7.0, 7.9], "RPBE": [5.2, 6.6, 7.6], "range": [1.1, 0.9, 0.7], "range_without_RPBE": [1.1, 0.9, 0.7]}}, "from_the_gas": {"about": "Of an ideal gas that is trapped at every collision, and then either leaves or takes this step, on 15 sites a nm².", "collisions_per_site_and_s_at_10_Pa": [22000.0, 20000.0, 18000.0], "log10_chance_per_collision": {"rev-vdW-DF2": [0.0, 0.0, 0.0], "r²SCAN+rVV10": [0.0, 0.0, 0.0], "optB88-vdW": [0.0, 0.0, 0.0], "RPBE": [0.0, 0.0, 0.0], "range": [0.0, 0.0, 0.0], "range_without_RPBE": [0.0, 0.0, 0.0]}}}, "in_rev-vdW-DF2": {"apart": {"BH3*": "B to 4 Mo; H to 1 Mo (×3)", "BH2*": "B to 4 Mo; H to 1 Mo (×2)", "H*": "H to 2 Mo"}, "along_the_path": {"before": {"eV_against_the_top_on_the_structures_mesh": -0.03, "parting_B1–H3_Å": 1.4, "bonded": "B to 4 Mo; H to 1 Mo (×3)"}, "top": {"eV_against_the_top_on_the_structures_mesh": 0.0, "parting_B1–H3_Å": 1.68, "bonded": "B to 4 Mo; H to 1 Mo (×2); H to 2 Mo"}, "after": {"eV_against_the_top_on_the_structures_mesh": -0.31, "parting_B1–H3_Å": 2.85, "bonded": "B to 4 Mo; H to 1 Mo (×2); H to 3 Mo"}}, "at_the_top": {"bonds_to_the_slab_Å": {"B1–Mo(s)": [2.34, 2.34, 2.37, 2.38], "H2–Mo(s)": [2.0], "H3–Mo(s)": [1.86, 2.12], "H4–Mo(s)": [1.97]}, "own_bonds_Å": {"B1–H2": 1.28, "B1–H4": 1.29}, "bader_charge_e": -0.93, "bader_charges_e": {"B1": 0.49, "H2": -0.54, "H3": -0.36, "H4": -0.52}, "work_function_eV": {"clean": 4.45, "with_it": 4.43}, "d_band_centre_of_the_bonded_atoms_when_clean_eV": -0.21, "largest_move_of_a_slab_atom_Å": 0.11, "wavenumbers_cm-1": "534i 250 394 467 510 660 690 917 1307 1397 1894 1946", "structure_Å": "B1 0.00 0.00 0.42; H2 -0.53 -0.66 1.39; H3 -1.00 1.34 0.24; H4 0.92 0.66 1.05; Mo(s) 0.77 -1.23 -1.45; Mo(s) -1.26 0.66 -1.47; Mo(s) 1.70 1.17 -0.68; Mo(s) -1.20 -1.97 0.04; Mo(s) -0.34 3.12 -0.71"}}, "notes": ["No barrier was sought between the gas and its adsorbed state."], "run_times": ["a search for a fragment's poses with the learned potential PET-MAD (70 atoms): 90 s on 16 vCPUs (Intel Xeon).", "a search for a step's saddles with the learned potential PET-MAD (70 atoms): 574 s on 16 vCPUs (Intel Xeon).", "rev-vdW-DF2 search for a saddle and its ends in our DFT code, with the learned potential PET-MAD choosing the steps, 2 runs (70 atoms): 325 to 451 s each on 16 vCPUs (AMD EPYC).", "rev-vdW-DF2 relaxation of a slab in our DFT code (66 atoms): 29 s on 16 vCPUs (AMD EPYC).", "rev-vdW-DF2 single point on a slab in our DFT code, with a search for lower electronic states, 3 runs (66 to 70 atoms): 15 to 288 s each on 16 vCPUs (AMD EPYC).", "r²SCAN+rVV10 single point on a slab in our DFT code, with a search for lower electronic states, 2 runs (66 to 70 atoms): 109 to 164 s each on 16 vCPUs (AMD EPYC).", "optB88-vdW single point on a slab in our DFT code, with a search for lower electronic states, 2 runs (66 to 70 atoms): 31 to 64 s each on 16 vCPUs (AMD EPYC).", "RPBE single point on a slab in our DFT code, with a search for lower electronic states, 2 runs (66 to 70 atoms): 29 to 62 s each on 16 vCPUs (AMD EPYC, Intel Xeon).", "searches for saddles and their ends with a learned potential, and not DFT (70 atoms): 19 s on one shared H100.", "rev-vdW-DF2 force constants of an adsorbate by finite differences in our DFT code (70 atoms): 308 s on 16 vCPUs (AMD EPYC)."]}